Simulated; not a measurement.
{"formula": "GdCrTeO6", "space_group": "P-31c", "property": "magnetic ordering temperature, exchange couplings and magnons", "method": {"name": "r²SCAN+U (U = 1 eV on Cr) fit to collinear orders' energies, with a classical Monte Carlo", "program": "The DFT code and UppASD 6.0.2", "known_error": "On oxides and fluorides with a U it was mostly too low, and came within a quarter of the measured ordering temperature for 7 of 9 in our first test but only 1 of 11 in a second, where it gave 0.1 to 2 times the measured one, and it was far too high for a ferromagnetic iodide."}, "notes": ["These values belong to the calculated collinear order, which may well not be the real one, and another order would have others.", "The couplings are from the energies of collinear orders, with the relaxed crystal held. 12 runs were made, in cells of up to 36 atoms. The k-meshes have 24 to 48 points.", "The model leaves out anisotropy, which can hold a collinear order against a small gain.", "The Curie–Weiss temperature is much rougher than an ordering temperature, and can have the wrong sign where couplings compete.", "A coupling's neighbours are the number of such pairs that an atom of its first site has, on average.", "With a U the couplings and magnons may still be too strong. Classical spins order too low, which can hide that in the temperature.", "The values leave out spin–orbit coupling.", "The remaining notes are on the crystal's structure and ground state.", "In our tests on oxides, the gap in r²SCAN with a U missed measured ones by 0.5 eV on average, and was about as often too wide as too narrow.", "r²SCAN+U can choose the wrong magnetic order, or give one to a crystal that really has none."], "caution": "Some of these results are doubtful; see the notes after them.", "values": {"neel_temperature_K": null, "mean_field_temperature_K": null, "curie_weiss_temperature_K": -7.8, "model_keeps_the_order": false, "magnon_bandwidth_meV": null, "mean_spins_with_what_they_induce_μB": {"Gd": 7.0, "Cr": 3.0}, "chief_couplings": [{"pair": "Gd–Cr", "distance_Å": 3.86, "neighbours": 6, "spins": "67% opposed", "J_meV": -0.19}, {"pair": "Gd–Cr", "distance_Å": 6.43, "neighbours": 6, "spins": "parallel", "J_meV": -0.01}, {"pair": "Gd–Gd", "distance_Å": 4.95, "neighbours": 2, "spins": "parallel", "J_meV": -0.02}, {"pair": "Gd–Gd", "distance_Å": 5.14, "neighbours": 6, "spins": "67% opposed", "J_meV": 0.01}, {"pair": "Cr–Cr", "distance_Å": 5.14, "neighbours": 6, "spins": "67% opposed", "J_meV": -1.3}, {"pair": "Cr–Cr", "distance_Å": 5.77, "neighbours": 6, "spins": "67% opposed", "J_meV": 0.03}]}, "structure": {"cell": {"a": 5.137, "c": 9.899}, "sites": [["Gd", "2b", 0, 0, 0], ["Cr", "2c", "1/3", "2/3", 0.25], ["Te", "2d", "2/3", "1/3", 0.25], ["O", "12i", 0.0089, 0.3684, 0.6418]], "relaxed_in": "r²SCAN+U (U = 1 eV on Cr)", "starting_structure": "a calculated one from the Materials Project"}, "ground_state": {"method": "r²SCAN+U", "program": "dft", "energy_above_hull_meV_per_atom": 0, "magnetic_order": "antiferromagnetic"}, "notes_on_the_results": {"notes": ["They are fitted to E = −Σ J e·e over pairs of unit vectors, so a positive J favours parallel spins. There are 7 couplings, out to 7.1 Å, which take in those of longer bonds. Of the couplings, 1 is too small to tell from none, and taken as none. The fit misses the energies by 0.00 meV per spin, where those energies span 3.3 meV per spin.", "All of one atom's couplings add up to: Gd +0.29, Cr +2.87 meV. In such a sum each counts as positive where it favours this order. In the model, parallel spins lie 3.3 meV per spin above this order, with the structure held.", "Cooled in UppASD, the model ends in a spiral or canted state, 0.21 meV per spin below this order. That gain is 21.2% of the cooled state's energy. In that state the Cr–Cr pairs at 5.14 Å that are parallel in this order have a mean cosine of −0.48, and the Cr–Cr pairs at 5.14 Å that are opposed in this order have a mean cosine of −0.48.", "In a classical Monte Carlo (UppASD) the cooled state orders at 2.7 K, against 15 K in mean field. Since that state isn't the collinear order that was calculated, neither of its temperatures is given as a value. In one direction its order has next to no stiffness, since its layers or chains are hardly coupled or since couplings cancel, and a lone layer or chain of such spins never quite orders. So the Monte Carlo's figure is only an estimate: the temperature at which the order spreads across the finite sample that was simulated, or across one of its layers. Whether and where the real crystal orders would depend on its anisotropy and on quantum fluctuations, which are left out.", "With the same couplings, quantum spins that all had one S would have mean-field and Curie–Weiss temperatures (S + 1)/S times as large as these classical ones. But the model's moments differ in size, and if the real spins do too, no such factor holds.", "The remaining notes are on the crystal's structure and ground state.", "Learned potentials relaxed some other structures of this formula and put them higher, and DFT didn't calculate them, so one may still be lower."]}, "run_times": {"this_property": ["r²SCAN+U single point, 7 runs (36 atoms, 24 k-points, spin-polarised): 12 to 28 s each on 16 vCPUs, summing to 2.3 min.", "r²SCAN+U single point, 5 runs (18 atoms, 48 k-points, spin-polarised): 18 to 22 s each on 4 vCPUs (AMD EPYC), summing to 97 s.", "UppASD, classical Heisenberg Monte Carlo temperature scan with the model's ground state (8 spins and 88 couplings per cell, supercells of some thousands of spins): 54 s on 16 vCPUs (AMD EPYC).", "Together these used 57 vCPU-minutes."]}}